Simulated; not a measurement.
{"formula": "K2MnBr5", "space_group": "I4mm", "property": "refractive index and optical absorption", "method": {"name": "r²SCAN+U+rVV10 by independent particles, moved to HSE06's gap, without excitons, local fields, phonons or spin–orbit coupling", "program": "dft", "known_error": "We have no test on magnets, and in our tests on 54 other crystals with direct gaps over 1.2 eV, it missed the refractive index measured below the gap by 3% on average."}, "notes": ["In a magnet one shift for all transitions is crude, and those within an ion's own shell, which colour many such crystals, are missing.", "HSE06 can hold up moments and open a false gap in a compound that is really a metal, as many with one d electron or a mixed valence are.", "The onsets share the error of HSE06's gap. We have no test on such magnets, and in our tests on 44 magnetic insulators of 3d metals HSE06 missed the measured gap by 0.7 eV on average.", "Coordinates of k are in the reciprocal axes of the conventional cell.", "The remaining notes are on the crystal's structure and ground state.", "In our tests on five chlorides and bromides, the gap in r²SCAN with a U was up to 1.5 eV too narrow.", "r²SCAN+U+rVV10 can choose the wrong magnetic order, or give one to a crystal that really has none."], "values": {"refractive_index_at_long_wavelengths": 2.36, "electronic_permittivity": 5.58, "refractive_index_at_589_nm": 1.31, "refractive_index_at_589_nm_by_polarisation": {"across c": 1.25, "along c": 1.47}, "birefringence_at_long_wavelengths": 0.647, "birefringence_at_589_nm": 0.219, "abbe_number": null, "onset_of_direct_absorption_at_1_per_μm_eV": 1.2, "onset_above_band_gap_eV": 0.09, "onset_of_direct_absorption_at_10_per_μm_eV": 1.28, "direct_absorption_at_589_nm_per_μm": 12, "efficiency_of_an_ideal_solar_cell_0.5_μm_thick_by_direct_absorption_percent": 29.4}, "structure": {"cell": {"a": 7.636, "c": 9.046}, "sites": [["K", "4b", 0, 0.5, 0], ["Mn", "2a", 0, 0, 0.2132], ["Br", "2a", 0, 0, 0.9393], ["Br", "8c", 0.2271, 0.2271, 0.2557]], "relaxed_in": "r²SCAN+U+rVV10 (U = 1.7 eV on Mn)", "starting_structure": "a calculated one from the Alexandria database"}, "ground_state": {"method": "r²SCAN+U+rVV10", "program": "dft", "energy_above_hull_meV_per_atom": 71, "magnetic_order": "ferromagnetic"}, "notes_on_the_results": {"notes": ["Every transition is moved up by 0.53 eV, which makes the least direct gap 1.20 eV, as in HSE06. The band gap in HSE06 is 1.11 eV, and without phonons nothing is absorbed between the two.", "The transition across r²SCAN+U+rVV10's least direct gap, at the zone-boundary point k = (0.5, 0.5, 0), is weak: its Kane energy 2|p|²/m is 0.80 eV, as a mean over polarisations (1.2 across c and 0.00 along c). No transition at that point up to 3.0 eV higher has a mean Kane energy of 1 eV. But absorption is strong just above that gap, so the transition across the least direct gap doesn't describe the edge.", "The polarisations' onsets lie close together: their spread, from where one reaches 1 per μm to where all do, is 0.07 eV.", "Up to 8 eV, the mean ε₂, smoothed by 0.1 eV, has peaks of 11 at 1.4 eV, 1.5 at 4.7 eV and 1.8 at 5.5 eV.", "Light of 589 nm lies above the direct gap, so the index there is the real part of a complex one, which we haven't tested and which can change fast with the wavelength. The mean index doesn't rise from 656 nm to 486, where it is 1.17 and 1.05, so it has no Abbe number.", "Sunlight (AM1.5G) offers 44.0 mA/cm² above the band gap of 1.11 eV, of which a film 500 nm thick on a mirror, with no reflection at its front, absorbs 39.2 by direct transitions. With only the radiative loss of a perfect absorber with that gap, a film's efficiency would be 29.4%."]}, "run_times": {"this_property": ["HSE06 single point with band energies (8 atoms, 3×3×3 k-mesh, bands at 5 k-points, spin-polarised): 32 s on 16 vCPUs (Intel Xeon).", "r²SCAN+U+rVV10 single point with independent-particle optics (8 atoms, 256 k-points, 87 bands, k·p interpolation between the k-points, spin-polarised): 43 s on 16 vCPUs (Intel Xeon).", "r²SCAN+U+rVV10 single point with independent-particle optics (8 atoms, 256 k-points, 1 k-point for the optics, 19 empty bands, spin-polarised): 19 s on 16 vCPUs (AMD EPYC).", "Together these used 25 vCPU-minutes."]}}